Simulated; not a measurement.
{"property": "XPS core-level shifts at a defect", "host": "bixbyite Sc₂O₃", "formula": "Sc2O3", "space_group": "Ia-3", "defect": "F on a site of O", "symbol": "F_O(+1)", "charge": 1, "series": ["Core-level shifts of the host's atoms around a guest on a site of O in bixbyite Sc₂O₃"], "method": "Every value is calculated by DFT, and not measured, in the plane-wave PAW program VASP 6.6.1. The cell has 160 sites, on a lattice from r²SCAN in our DFT code, with one mean-value k-point, a cutoff of 410 eV and the PAW files F, O and Sc_sv. The start is the lowest state of this charge in an earlier search of many sites, shapes and spins, in r²SCAN and HSE06. Its relaxation is in the meta-GGA r²SCAN, as a closed shell. That state's bonds, charges and core levels are used to choose at most three atoms, within 5.5 Å of the defect. On that structure, r²SCAN, the screened hybrid HSE06 and the GGA PBEsol give each one's binding energy as the difference of two total energies (ΔSCF), without and with a whole core hole. Its electron leaves the cell, the valence electrons relax, and the atoms and the other core electrons are held. The hole has no spin, and there is no spin–orbit coupling. Such an energy holds a constant of the PAW file, so only its shift is given, from a reference in the same supercell. Our own code aligns each cell with the perfect one by its far atoms' core levels, and takes out the potential of a charged defect's images, as Kumagai and Oba's point charges (Phys. Rev. B 89, 195205) in the crystal's calculated static permittivity. Bader charges are from critic2, with the smooth valence density summed in the whole density's basins, so they can differ from all-electron ones. The warm-ups start from neutral atoms' density, which in a charged cell draws a harmless warning from VASP's mixer (BRMIX).", "definitions": "A positive shift is to a higher binding energy. It's that between two peaks of one sample, with one Fermi level, in the limit of few defects. A defect that moves the Fermi level also moves all the peaks together, which isn't counted. A charged defect's own potential is counted, with no screening by free carriers or by a nearby defect of the other sign. The initial-state part is from the Kohn–Sham core level in the ground state, and the screening part is the rest, which is negative where the electrons screen the hole better than at the reference. The final state is the one that an SCF with a closed shell reached, and there are no satellites, widths or intensities. Few atoms lie beside a dilute defect, so a shift doesn't show that its peak could be seen. A small v is a vacancy.", "lab_check": "This method missed its lab check, whose mark was a mean miss of 25%. On 36 shifts of a host's atom with one or two known bonds changed, r²SCAN's mean miss was 0.63 eV, or 56% of the measured shifts' mean size (59% in HSE06 and 52% in PBEsol). Of the 34 that were measured at 0.3 eV or more, it gave 33 the right sign and 1 almost no shift, but it gave the smaller shift of Si–H in silicon the wrong sign. All are lines of O, C, Si, Ge or As, so no metal's line was checked, and none was measured at a lone defect in a bulk crystal. They are of the same bond at a surface, at an interface or in a film, where its strain, screening and charge differ. Our shift was too large in 13 of the 14 where our defect was charged (mostly O–H), and too small in 15 of the 22 where it was neutral. On 6 shifts between two forms of a guest, mostly in heavily doped or implanted samples, r²SCAN's mean miss was 2.55 eV (89%), with every sign right. Most of that miss is from two shifts in SiO₂ between forms of opposite charge, which it made about 2.5 times too large.", "known_error": "In our tests in r²SCAN, a cell about twice as large moved 35 shifts at 16 charged defects by a mean 0.02 eV (1.5% of their mean size) and at most 0.08, and 12 shifts at 6 neutral ones by a mean 0.04 eV (6%) and at most 0.15, at a deep defect in silicon. A cutoff of 600 eV with harder PAW files for the light elements moved 20 shifts by a mean 0.01 eV (0.7%). Like atoms' core levels in the perfect cells differ by up to 0.04 eV, and mostly by under 0.01, so a shift of under 0.1 eV means little. Searching 61 defects again, with three times the random moves, found a lower state at 7 of their 183 stable charges (4%).", "notes": ["F's own line isn't given, as this defect is the reference for F's other forms in this crystal."], "lines": [{"line": "Sc 2p", "atom": "Sc4", "which": "the Sc whose bonds the defect changes most, or one of several such, which is on or near a site of its own, 2.3 Å from the nearest part of the defect", "neighbours_in_r²SCAN": "5 O at 2.03 to 2.14 Å and 1 F at 2.25 Å", "Bader_charge_in_r²SCAN_e": 2.08, "against": "the line of Sc on the same kind of site in the perfect crystal", "shift_eV": {"r²SCAN": 0.47, "HSE06": 0.51, "PBEsol": 0.44}, "shift_from_the_mean_line_of_all_its_sites_eV": {"r²SCAN": 0.44, "HSE06": 0.48, "PBEsol": 0.42}, "agreement_between_methods": "The three methods agree on the sign. They span 0.07 eV, or 15% of their mean size.", "parts_in_r²SCAN_eV": {"initial_state": 0.44, "screening": 0.03}, "alignment_and_images_included_in_r²SCAN_eV": 0.2, "reference_sites_in_r²SCAN": [{"share": 0.25, "neighbours": "6 O at 2.12 Å", "Bader_charge_e": 2.08, "shift_from_the_mean_eV": 0.07}, {"is_this_atom's": true, "share": 0.75, "neighbours": "6 O at 2.08 to 2.16 Å", "Bader_charge_e": 2.07, "shift_from_the_mean_eV": -0.02}]}, {"line": "O 1s", "atom": "O19", "which": "of the O at and around the defect, the one with the largest initial-state shift, which is on or near a site of its own, 4.2 Å from the nearest part of the defect", "neighbours_in_r²SCAN": "4 Sc at 2.02 to 2.18 Å", "Bader_charge_in_r²SCAN_e": -1.37, "against": "the line of O in the perfect crystal", "shift_eV": {"r²SCAN": 0.43, "HSE06": 0.44, "PBEsol": 0.42}, "agreement_between_methods": "The three methods agree on the sign. They span 0.02 eV, or 5% of their mean size.", "parts_in_r²SCAN_eV": {"initial_state": 0.39, "screening": 0.04}, "alignment_and_images_included_in_r²SCAN_eV": 0.19, "reference_sites_in_r²SCAN": [{"neighbours": "4 Sc at 2.08 to 2.16 Å", "Bader_charge_e": -1.38}]}], "structure_in_r²SCAN": {"shape": "One F lies on a 4-fold site of O, with 4 Sc at 2.18 to 2.31 Å and 5 O at 2.69 to 2.75 Å.", "largest_force_eV_per_Å": 0.03, "triplet_above_the_closed_shell_at_this_structure_and_k_point_eV": 4.64, "nearest_and_most_shifted_atoms": {"columns": "atom, x, y and z (Å from the defect's middle), Bader charge (e), and initial-state shift (eV; O 1s and Sc 2p) from its own site in the perfect crystal, or for one of the defect's own atoms from its reference", "rows": ["F1 0.000 0.000 0.000 -0.84 –", "Sc2 -0.954 1.093 -1.623 +2.07 +0.38", "Sc3 -0.933 -1.517 1.352 +2.08 +0.38", "Sc4 1.654 0.705 1.353 +2.08 +0.44", "Sc5 1.260 -1.488 -1.235 +2.07 +0.39", "O6 0.497 -0.134 -2.637 -1.39 +0.32", "O7 0.408 -0.493 2.618 -1.39 +0.30", "O8 2.671 -0.472 -0.100 -1.39 +0.33", "O9 0.498 -2.675 0.325 -1.39 +0.30", "O10 -1.808 2.067 -0.035 -1.38 +0.32", "O11 0.504 2.190 2.204 -1.38 +0.26", "O12 -2.278 -0.158 2.202 -1.38 +0.27", "O13 -2.185 -0.482 -2.252 -1.38 +0.25", "O14 -2.179 -2.350 -0.108 -1.38 +0.26", "O15 0.385 2.561 -2.261 -1.38 +0.24", "O16 2.630 2.204 0.341 -1.38 +0.25", "O17 3.103 -0.029 2.572 -1.37 +0.35", "O18 -2.293 2.206 -2.727 -1.37 +0.35", "O19 -1.843 -2.839 2.570 -1.37 +0.39", "O20 2.738 -2.374 -2.254 -1.37 +0.36"]}, "primitive_cell_Å": ["4.9169 4.9169 4.9169", "4.9169 -4.9169 -4.9169", "-4.9169 4.9169 -4.9169"], "supercell_matrix": [[1, 2, 1], [-2, -1, -1], [-1, 0, 1]], "nearest_image_Å": 13.9}, "run_times": ["r²SCAN relaxation in VASP, with core levels and a triplet's single point (160 atoms): 1,519 s on 16 vCPUs (AMD EPYC).", "r²SCAN relaxation of the perfect cell in VASP, with core levels (160 atoms): 527 s on 16 vCPUs (AMD EPYC).", "r²SCAN single point in VASP, and its Bader charges in critic2, 2 runs (160 atoms): 238 to 337 s each on 16 vCPUs (AMD EPYC, Intel Xeon).", "r²SCAN single points without a core hole and with each, in VASP, from a semilocal warm-up, 3 runs (160 atoms): 602 to 1,929 s each on 16 vCPUs (AMD EPYC).", "HSE06 single point without a core hole, in VASP, from a semilocal warm-up, 2 runs (160 atoms): 1,832 to 2,168 s each on 16 vCPUs (AMD EPYC, Intel Xeon).", "HSE06 single point with a core hole, in VASP, from a semilocal warm-up, 5 runs (160 atoms): 1,684 to 2,953 s each on 16 vCPUs (AMD EPYC, Intel Xeon).", "PBEsol single points without a core hole and with each, in VASP, from a semilocal warm-up, 3 runs (160 atoms): 610 to 1,525 s each on 16 vCPUs (AMD EPYC).", "PBEsol single point without a core hole, in VASP, from a semilocal warm-up (160 atoms): 157 s on 16 vCPUs (AMD EPYC)."]}